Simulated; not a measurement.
{"material": "amorphous Sb₅₅Te₃₈Se₇", "family": "selector and phase-change alloys", "design": {"base": "Sb", "second": "Te", "second_percent": 38, "third": "Se", "third_percent": 7, "fourth": null, "fourth_percent": 0}, "nominal_atomic_percent": {"Sb": 55.0, "Se": 7.0, "Te": 38.0}, "method": "A learned potential (a NEP) cooled 6 melts of about 101 atoms (starting temperature 1200 K) at 0.7 to 6.3 K/ps, under 0.3 GPa, and another, PET-MAD, annealed them. r²SCAN+rVV10 then relaxed each glass's atoms and volume at 0 K. The melts were cooled under a load, which was chosen to bring six trial glasses near their measured densities. So fast a quench leaves more disorder than a real glass has, and the composition may really crystallise or unmix. VASP then calculated the cells in r²SCAN+rVV10 at one k-point, without spin. A cell counts as relaxed if no force is over 0.15 eV/Å. A learned potential proposes how the ions follow a strain or a field, and directions in which it slides are pinned. That can leave one cell's modulus a fifth too high. The moduli are Voigt's averages, an upper bound. Neighbours are counted within 0.4 Å of the sum of their covalent radii but not across four-membered rings, and their means are over the atoms. The mean bond length averages each kind of bond's median. The formation energy is from the elements' crystals and molecules, whose runs had their own cutoff and k-meshes, with no correction. The electrons' responses are plain r²SCAN's. The spectrum is of independent electrons on a finer mesh, with the empty bands raised by HSE06's shift. Tauc's line is fitted where α is 100,000 to 400,000 per cm. The index is at 1550 nm, from that spectrum alone. The index leaves out the defects' absorption, below the Tauc gap or under 0.25 eV in r²SCAN. A nearly gapless cell's index can be a fifth from the others'.", "check_against_measurements": {"summary": "Against measurements on chalcogenide films and glasses, this method's mean error, and its root-mean-square error in a change, were: density 3% low and 4% (32 cases, and 1 with no value); Young's modulus 14% low and 20% (32 cases); index 7% high and 11% (18 cases); dielectric constant κ 4% high and 24% (8 cases, and 2 with no value); Tauc gap 22% low and 29% (27 cases). Over amorphous materials of all sorts, they were 1% high and 2% for 50 bond lengths, and 1% high and 13% for 53 coordination numbers. Between like materials the Tauc gap did no better than predicting no change. There were too few cases to judge dielectric constant κ. No formation energy or thermal conductivity was compared.", "properties": {"density": {"bar": "met", "least_change_taken_as_resolved": "10%"}, "Young's modulus": {"bar": "missed, with an error in a change of 20%, against a bar of 13% and 44% for predicting no change", "least_change_taken_as_resolved": "22%"}, "refractive index": {"bar": "missed, with an error in a change of 11%, against a bar of 3.5% and 22% for predicting no change", "least_change_taken_as_resolved": "13%"}, "mean bond length": {"bar": "missed, with an error in a change of 2.7% among films, against a bar of 2% and 22% for predicting no change", "least_change_taken_as_resolved": "4%"}, "mean coordination number": {"bar": "missed, with an error in a change of 13% (15% among films), against a bar of 10% and 69% for predicting no change", "least_change_taken_as_resolved": "17%"}}, "failed": {"Tauc gap, between like materials": "an error in a change of 29%, against a bar of 9% and 24% for predicting no change"}}, "density_g_per_cm3": {"mean": 5.919, "standard_error": 0.013, "cells": 3}, "youngs_modulus_gpa": {"mean": 24.132, "standard_error": 1.736, "cells": 3}, "mean_coordination": {"mean": 2.662, "standard_error": 0.032, "cells": 3}, "mean_bond_length_angstrom": {"mean": 2.873, "standard_error": 0.005, "cells": 3}, "formation_energy_ev_per_atom": {"mean": 0.009, "standard_error": 0.006, "cells": 3}, "reuss_lower_bound_on_youngs_modulus_gpa": 20.503, "neighbours": {"Sb": {"Sb": {"number": 1.422, "median_distance_angstrom": 2.928}, "Se": {"number": 0.259, "median_distance_angstrom": 2.657}, "Te": {"number": 1.452, "median_distance_angstrom": 2.885}}, "Se": {"Sb": {"number": 2.048, "median_distance_angstrom": 2.657}}, "Te": {"Sb": {"number": 2.096, "median_distance_angstrom": 2.885}}}, "notes_on_the_results": {"remarks": ["2 of the 6 melts showed Bragg peaks at first, and ended amorphous only when cooled again, faster.", "3 of the 6 melts ended with crystallites or stacked layers, and are left out.", "HSE06's highest filled and lowest empty levels at Γ, which may be a defect's, lie 0.79 eV apart in the cells. It puts the six levels on each side of the gap 0.25 eV further apart, on average, than r²SCAN does."]}, "run_times": ["melt and quench on a learned NEP in LAMMPS, and an anneal on PET-MAD-S 1.6, 6 runs (98 to 102 atoms): 1,082 to 1,608 s each on 4 vCPUs (AMD EPYC).", "r²SCAN+rVV10 relaxation in VASP, 3 runs (98 to 102 atoms): 667 to 1,516 s each on 16 vCPUs (AMD EPYC, Intel Xeon).", "r²SCAN response to a field in VASP (102 atoms): 3,274 s on 16 vCPUs (Intel Xeon).", "r²SCAN+rVV10 force constants in VASP (102 atoms): 1,073 s on 16 vCPUs (AMD EPYC).", "r²SCAN+rVV10 elastic constants in VASP, 3 runs (98 to 102 atoms): 1,074 to 1,442 s each on 16 vCPUs (AMD EPYC, Intel Xeon).", "HSE06 levels in VASP (102 atoms): 177 s on 16 vCPUs (AMD EPYC).", "r²SCAN optical spectrum in VASP (102 atoms): 394 s on 16 vCPUs (Intel Xeon)."]}